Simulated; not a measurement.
{"defect": "a dangling bond on Ge, backed by three Si", "passivant": "N in place of the Ge", "place": "0.6 Å into the Si₀.₇₅Ge₀.₂₅ from interface 2, relaxed Si₀.₇₅Ge₀.₂₅(001) under SiO₂", "stack": "SiO₂ on relaxed Si₀.₇₅Ge₀.₂₅(001)", "series": ["one dangling bond's passivants (at H109, a dangling bond on Ge, backed by three Si) in a stack of SiO₂ on relaxed Si₀.₇₅Ge₀.₂₅(001), by the passivant", "N in place of the Ge on the dangling bonds in a stack of SiO₂ on relaxed Si₀.₇₅Ge₀.₂₅(001)", "N in place of the X (X is the site's own atom), at the dangling bond that H109 leaves in a stack of SiO₂ on relaxed Si₀.₇₅Ge₀.₂₅(001), and in stacks of the same bonding, by the channel's share of Ge"], "model": "The clean cell has 212 atoms and is 11.0 × 11.0 Å in the plane. It repeats 18 Å of Si₀.₇₅Ge₀.₂₅ and 12 Å of amorphous SiO₂, with no vacuum. In the plane the Si₀.₇₅Ge₀.₂₅ has r²SCAN's lattice constant (a = 5.495 Å). The alloy is ordered, but its atoms that bond to the film's anions are all Si, and those that bear H are Ge. Its band edges are those of a 16-atom cell of another order, which in r²SCAN lay within 0.06 eV (about 10% of the gap) of the mean of six random 64-atom ones. The film is one small, fully bonded network of about 2.3 g/cm³, which stands in for the glass. The channel's atoms with one, two and three bonds to O number 5, 2 and 1 at interface 1, and 4, 3 and 2 at interface 2. The cell has the bonds of a model of SiO₂ on relaxed Si₀.₅Ge₀.₅(001). That is one of 48 networks that were annealed by switching bonds under a model of springs, with four H atoms on chosen sorts of site. The learned potential PET-MAD relaxed the lowest, and r²SCAN chose among eight for a low energy, a clean gap, a small field in the channel and a usual density. The cell was aged until 47 anneals and pushes with PET-MAD proposed nothing that r²SCAN put 0.01 eV lower. r²SCAN then relaxed its atoms and its period. A real interface has many local structures, and this is only one. The alloy's order has two planes of pure Si and two of half Ge in turn, which a trend with depth will follow.", "method": "Plane-wave PAW DFT in our DFT code, with waves that fade out about a cutoff of 510 eV and end at 561, the one k-point (¼, ¼, ¼) and 0.01 eV of Gaussian smearing. The meta-GGA r²SCAN and the screened hybrid HSE06 each relaxed all the atoms, at a fixed lattice. The learned potential PET-MAD, which knows no charge, relaxed 10 starts of the bare defect and 16 with the passivant, and proposed their forms. Rough neutral single points, and then the relaxed states' orbitals, suggested which charges could be stable with the Fermi level between about -1.6 and 2.6 eV on HSE06's scale below. No charge past ±4 was tried, nor past ±2 in a cell that differs from the clean one only by an O atom or an added H. r²SCAN relaxed the likeliest forms, and any that were built by rule, with the charge +1, 0 or −1 when bare and +1, 0, −1 or −2 with the passivant. HSE06 relaxed the lowest of them, and further starts. Each charge's lowest state was then solved again with a free spin and a search for lower electronic states. A charge counts only if it stays at the defect, and its periodic images are removed by this study's own solution of Komsa and Pasquarello's model for layered dielectrics. The single points are only of the charges that HSE06 holds. So small a cell can't show a shallow level. A layer's band edges are calculated apart, in the same functional on a k-mesh, and lined up by the potential at its inner atoms. They are the bulk material's, and lack a thin layer's confinement, though a monolayer's are those of the lone sheet. A crystal's have r²SCAN's shift from spin–orbit coupling, which nothing else has, and a glass's lie in the tails of its bands. No energy has vibrations or temperature.", "known_errors": "Against 10 measured activation energies of H₂'s reaction with dangling bonds and of the H's loss, with zero-point terms, HSE06 was 0.35 eV off on average (16% of their size). That missed our marks, but beat predicting no change between like cases. The others' mean misses were: HISS 0.36 eV (17%), r²SCAN 0.39 eV (18%). At the Si and Ge of a channel, its barriers counted from H₂ in the gas were on average 0.33 eV too low (21%), and its energies to free an H atom 0.48 eV too high (18%). Some of the measured barriers count from H₂ dissolved in the oxide, which could move that first error by 0.1 eV (6%) either way. Those are all in Si, SiGe, SiC or SiO₂, and no other material's, passivant's or step's energy was checked. r²SCAN's anharmonic X–H stretches were on average 2.6% from 12 measured ones, some of them on free surfaces. That failed our check, as it did no better between like cases than predicting no change. Against 10 measured levels of dangling bonds at Si and SiC under SiO₂, HSE06 was 0.58 eV off on average (28% of the gap). That failed our check, as it did no better between like cases than predicting no change. On Si its +1/0 levels were on average 0.31 eV too low (28%), and its 0/−1 levels 0.13 eV too high (12%). On SiC those of a C adatom over a second-layer C, which may not be the measured centre, were 2.01 eV too high (62%). Against 46 measured levels of main-group defects in bulk crystals, placed in the middle of such stacks' channels, HSE06 gave a value for 43, and was 0.13 eV off on average (7% of the gap). That missed our marks, but beat predicting no change between like cases. Against 24 measured levels of transition metals placed likewise, HSE06 was 0.18 eV off on average (13% of the gap). That passed our check. Against 9 measured levels in insulators, which are less surely assigned, HSE06 gave a value for 7, and was 0.54 eV off on average (8% of the insulator's calculated gap), mostly too low. That missed our marks, but beat predicting no change between like cases. Against 36 measured valence offsets at insulators, HSE06 was 0.73 eV off on average (36% of their size), mostly too low. That missed our marks, but beat predicting no change between like cases. HSE06's isotropic hyperfine couplings were a median of 22% from 9 measured ones. That missed our marks, but beat predicting no change between like cases. A 4×4 k-mesh moved r²SCAN's formation energies of seven defects by up to 0.03 eV (about 1%) in a stack on Si that is 12 Å wide, and a Si vacancy's by 0.18 eV (about 5%) in one of 11 Å. The search for forms had one round unless the method says two, and it can miss a lower one, above all in a glass. After one round, a harder search put some charge over 0.1 eV lower in r²SCAN in 18 of 70 random defects, by 0.55 eV on average (19% of those formation energies) and up to 1.3. After two, a third round did so in 8 of 50 others, by 0.47 eV on average (23% of those formation energies) and up to 1.0. A state with fewer than two unpaired electrons had our DFT code's light search for lower electronic states, and its standard one lowered none of 180 such states. In 139 defects, VASP's r²SCAN levels on the same structures differed by 0.02 eV on average (0.8% of the first layer's HSE06 gap). In 73 cases drawn at random, a wider search from another seed found a passivated form over 0.1 eV lower in r²SCAN for 21, by up to 3.44 eV (74% of its binding energy). In 69 cases, VASP's r²SCAN binding energy on the same structures differed by 0.03 eV on average (0.5%).", "notes": ["At a level outside the gap of Si₀.₇₅Ge₀.₂₅, one of the two charges would in time give its carrier to those bands. It stays at the defect here, since this thin cell's gap is wider or its own atoms hold it."], "conventions": "Edges, levels and orbitals count from each functional's own valence edge of Si₀.₇₅Ge₀.₂₅, where that layer comes nearest to the bare defect. A built-in field makes that edge vary with depth, which moves any energy that changes the charge. A binding energy is what it takes to remove the passivant, and a reaction energy is negative where passivation gives energy off. A solid element has its r²SCAN structure, a dense k-mesh, and no spin unless it's Cr, Mn, Fe, Co or Ni. An energy at an edge or at mid-gap has the Fermi level there in Si₀.₇₅Ge₀.₂₅, and each defect in its lowest held charge. Atoms keep their numbers in the clean stack, added ones follow those, and z runs across the layers. Each near atom is at its periodic image nearest the defect, so a bond may cross the cell's edge. An IAO charge is an atom's charge in our DFT code's intrinsic atomic orbitals.", "band_edges_eV": {"HSE06": {"Si₀.₇₅Ge₀.₂₅": {"valence": 0.0, "conduction": 1.01}, "amorphous SiO₂": {"valence": -4.04, "conduction": 3.44}}, "HISS": {"Si₀.₇₅Ge₀.₂₅": {"valence": 0.0, "conduction": 1.27}, "amorphous SiO₂": {"valence": -4.54, "conduction": 4.0}}, "TASK": {"Si₀.₇₅Ge₀.₂₅": {"valence": 0.0, "conduction": 0.94}, "amorphous SiO₂": {"valence": -3.8, "conduction": 4.7}}, "r²SCAN": {"Si₀.₇₅Ge₀.₂₅": {"valence": 0.0, "conduction": 0.67}, "amorphous SiO₂": {"valence": -3.42, "conduction": 2.95}}, "G₀W₀ from HSE06, in the bulk crystal, on HSE06's scale, with no like correction to the defect's levels": {"known_error": "G₀W₀'s edges aren't shown to be better than the hybrids'. It has no vertex terms or vibrations, its gap of Si is 1.41 eV, or 26% over the 1.12 measured at room temperature, and a start from r²SCAN made seven crystals' gaps 6 to 15% narrower.", "Si₀.₇₅Ge₀.₂₅": {"valence": -0.55, "conduction": 0.72}}}, "reaction_energy_at_mid-gap_eV": {"exchanging atoms with N₂ molecules and Ge": {"HSE06": -1.09, "HISS": -1.26, "r²SCAN": -1.09}}, "effect on the gap of Si₀.₇₅Ge₀.₂₅": {"bare, it has a deep level in the gap; with the passivant, it is neutral across the gap": ["HSE06", "HISS", "TASK", "r²SCAN"]}, "lowest_held_charges_as_the_Fermi_level_rises_through_that_gap": {"bare": {"HSE06": ["0", "−1"], "HISS": ["0", "−1"], "TASK": ["0", "−1"], "r²SCAN": ["0", "−1"]}, "passivated": {"HSE06": ["0"], "HISS": ["0"], "TASK": ["0"], "r²SCAN": ["0"]}}, "charge_transition_levels_eV": {"bare": {"+1/0": {"HSE06": -0.33, "HISS": -0.21, "TASK": -0.87, "r²SCAN": -0.61}, "0/−1": {"HSE06": 0.32, "HISS": 0.63, "TASK": 0.09, "r²SCAN": 0.06}}, "passivated": {"0/−1, which are never the lowest together in HSE06": {"HSE06": 1.6, "HISS": 1.79, "TASK": 1.19, "r²SCAN": 1.21}, "0/−2": {"HSE06": 1.42, "HISS": 1.68, "TASK": 1.14, "r²SCAN": 1.07}, "−1/−2, which are never the lowest together in HSE06": {"HSE06": 1.24, "HISS": 1.57, "TASK": 1.09, "r²SCAN": 0.93}}}, "agreement_of_the_functionals": {"all_give_the_reaction_with_the_elements_one_sign": true}, "bare_at_mid-gap_in_HSE06": [{"charge": "−1", "net_spin_moment_mu_B": 0, "atoms": [{"atom": "Ge3", "bonds_angstrom": {"Si108": 2.38, "Si12": 2.452, "Si11": 2.483}, "bond_angles_degrees": [87.2, 98.2, 98.4], "iao_charge": -0.33, "iao_charge_in_the_clean_stack": -0.04}], "largest_move_of_a_host_atom_angstrom": {"within 5 Å": 0.43, "beyond": 0.13}, "localised_orbitals": [{"eV": -0.13, "spin": "both", "filling": 1.0, "share_on_the_near_atoms": 0.65, "largest_shares": {"Ge3": 0.37, "Si12": 0.08, "Si11": 0.06}}], "included_correction_for_periodic_images_eV": 0.05}], "passivated_in_HSE06": [{"charge": "0", "net_spin_moment_mu_B": 0, "atoms": [{"atom": "N213", "bonds_angstrom": {"Si108": 1.759, "Si12": 1.841, "Si11": 1.863}, "bond_angles_degrees": [108.7, 119.4, 120.3], "iao_charge": -1.0}], "new_bonds_angstrom": {"Si11–N213": 1.86, "Si12–N213": 1.84, "Si108–N213": 1.76}, "largest_move_of_a_host_atom_angstrom": {"within 5 Å": 0.48, "beyond": 0.42}, "included_correction_for_periodic_images_eV": 0.0, "near_atoms_angstrom": {"N213": [0.0, 0.0, 0.0], "Si108": [-0.99, -0.67, -1.29], "Si12": [1.21, -1.07, 0.89], "Si11": [-1.02, 1.22, 0.97], "O163": [-1.73, -1.89, -0.58], "O172": [-2.09, 0.43, -1.76], "O211": [-0.54, -1.36, -2.72], "Si17": [0.07, -2.64, 2.37], "O200": [-0.68, 2.4, -2.56], "Si19": [0.26, 2.7, 2.34], "Si24": [-2.6, 0.1, 2.45], "Si20": [2.75, 0.12, 2.31], "Si136": [-2.21, 1.87, -2.46], "Si8": [-2.35, 3.09, 0.0], "Si2": [3.23, -2.18, -0.15], "Si6": [-2.9, -2.73, 0.14], "Ge27": [-1.31, -1.35, 3.84]}}, {"charge": "−1", "net_spin_moment_mu_B": 1, "atoms": [{"atom": "N213", "bonds_angstrom": {"Si108": 1.655, "Si12": 1.67}, "bond_angles_degrees": [131.9], "iao_charge": -1.1}, {"atom": "Si11", "bonds_angstrom": {"Si19": 2.337, "Si8": 2.354, "Si24": 2.365}, "bond_angles_degrees": [100.0, 111.8, 113.1], "iao_charge": -0.06, "iao_charge_in_the_clean_stack": -0.08}], "new_bonds_angstrom": {"Si12–N213": 1.67, "Si108–N213": 1.65}, "largest_move_of_a_host_atom_angstrom": {"within 5 Å": 0.58, "beyond": 0.36}, "hirshfeld_spins": {"Si11": 0.45, "N213": 0.09}, "hyperfine_couplings_MHz": [{"atom": "Si11", "isotope": "Si-29", "isotropic": -421.4, "principal_values": [-536.6, -364.4, -363.1]}, {"atom": "N213", "isotope": "N-14", "isotropic": 30.4, "principal_values": [25.8, 25.9, 39.4]}, {"atom": "Si32", "isotope": "Si-29", "isotropic": -27.9, "principal_values": [-36.4, -24.2, -23.2]}, {"atom": "Si8", "isotope": "Si-29", "isotropic": 13.5, "principal_values": [5.8, 16.3, 18.3]}], "localised_orbitals": [{"eV": 0.4, "spin": "up", "filling": 1.0, "share_on_the_near_atoms": 0.57, "largest_shares": {"Si11": 0.34, "N213": 0.11, "Si8": 0.05}}], "included_correction_for_periodic_images_eV": 0.06}, {"charge": "−2", "net_spin_moment_mu_B": 0, "atoms": [{"atom": "N213", "bonds_angstrom": {"Si108": 1.639, "Si12": 1.648}, "bond_angles_degrees": [133.4], "iao_charge": -1.13}], "new_bonds_angstrom": {"Si12–N213": 1.65, "Si108–N213": 1.64}, "largest_move_of_a_host_atom_angstrom": {"within 5 Å": 0.63, "beyond": 0.32}, "localised_orbitals": [{"eV": 1.02, "spin": "both", "filling": 1.0, "share_on_the_near_atoms": 0.51, "largest_shares": {"Si11": 0.36, "N213": 0.09, "Si8": 0.06}}], "included_correction_for_periodic_images_eV": 0.16}], "charges_tried_and_not_held_with_the_passivant": {"HSE06": {"+1": "a hole lay in the stack's own filled states, wholly or in part"}, "r²SCAN": {"+1": "a hole lay in the stack's own filled states, wholly or in part"}}, "run_times": ["r²SCAN relaxation in our DFT code, 7 runs (211 to 212 atoms): 55 to 850 s each on 16 vCPUs (AMD EPYC, Intel Xeon).", "search of the defect's forms with the learned potential PET-MAD, 2 runs (211 atoms): 139 to 227 s each on 16 vCPUs (AMD EPYC, Intel Xeon).", "r²SCAN single point with a search for lower states in our DFT code, 4 runs (211 to 212 atoms): 92 to 369 s each on 16 vCPUs (AMD EPYC, AMD EPYC 9755, Intel Xeon).", "r²SCAN rough single points on the proposed forms in our DFT code, 3 runs (211 atoms): 47 to 54 s each on 16 vCPUs (AMD EPYC, Intel Xeon, Intel Xeon 6975P-C).", "HSE06 relaxation in our DFT code, 4 runs (211 to 212 atoms): 227 to 1,265 s each on 16 vCPUs (AMD EPYC, Intel Xeon).", "HSE06 single point with a search for lower states in our DFT code (212 atoms): 30 s on one H200.", "HSE06 single point with a search for lower states in our DFT code, 3 runs (211 atoms): 533 to 1,572 s each on 32 vCPUs (AMD EPYC, Intel Xeon).", "HISS single point with a search for lower states in our DFT code, 6 runs (211 atoms): 45 to 74 s each on one H100.", "HISS single point with a search for lower states in our DFT code (212 atoms): 56 s on one H200.", "TASK single point with a search for lower states in our DFT code, 6 runs (211 atoms): 11 to 19 s each on one H100.", "TASK single point with a search for lower states in our DFT code (212 atoms): 88 s on 16 vCPUs (AMD EPYC).", "r²SCAN relaxation in our DFT code, 12 runs (211 to 212 atoms): 13 to 24 s each on one H100.", "r²SCAN single point with a search for lower states in our DFT code, 3 runs (211 atoms): 11 to 16 s each on one H100.", "HSE06 relaxation in our DFT code, 4 runs (211 atoms): 15 to 35 s each on one H100.", "HSE06 single point with a search for lower states in our DFT code, 3 runs (211 atoms): 31 to 33 s each on one H100."]}